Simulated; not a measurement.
{"formula": "LiFeBr4", "space_group": "I-4", "property": "refractive index and optical absorption", "method": {"name": "r²SCAN+U+rVV10 by independent particles, moved to HSE06's gap, without excitons, local fields, phonons or spin–orbit coupling", "program": "dft", "known_error": "We have no test on magnets, and in our tests on 54 other crystals with direct gaps over 1.2 eV, it missed the refractive index measured below the gap by 3% on average."}, "notes": ["In a magnet one shift for all transitions is crude, and those within an ion's own shell, which colour many such crystals, are missing.", "The onsets share the error of HSE06's gap. In our tests on 44 magnetic insulators of 3d metals, HSE06 missed the measured gap, mostly an edge of absorption, by 0.7 eV on average, and was usually too wide.", "The remaining notes are on the crystal's structure and ground state.", "In our tests on five chlorides and bromides, the gap in r²SCAN with a U was up to 1.5 eV too narrow.", "r²SCAN+U+rVV10 can choose the wrong magnetic order, or give one to a crystal that really has none."], "caution": "Some of these results are doubtful; see the notes after them.", "structure": {"cell": {"a": 5.712, "c": 10.882}, "sites": [["Li", "2a", 0, 0, 0], ["Fe", "2c", 0, 0.5, 0.25], ["Br", "8g", 0.2505, 0.2688, 0.1276]], "relaxed_in": "r²SCAN+U+rVV10 (U = 2.5 eV on Fe)", "starting_structure": "a calculated one from the Open Quantum Materials Database"}, "values": {"refractive_index_at_long_wavelengths": 1.9, "electronic_permittivity": 3.6, "refractive_index_at_589_nm": 2.01, "birefringence_at_long_wavelengths": 0.006, "birefringence_at_589_nm": 0.01, "abbe_number": 8.3, "onset_of_direct_absorption_at_1_per_μm_eV": 3.09, "onset_above_band_gap_eV": 0.11, "onset_of_direct_absorption_at_10_per_μm_eV": 3.18, "direct_absorption_at_589_nm_per_μm": 0, "efficiency_of_an_ideal_solar_cell_0.5_μm_thick_by_direct_absorption_percent": 3.5}, "ground_state": {"method": "r²SCAN+U+rVV10", "program": "dft", "energy_above_hull_meV_per_atom": 32, "magnetic_order": "antiferromagnetic"}, "notes_on_the_results": {"notes": ["Every transition is moved up by 0.79 eV, which makes the least direct gap 3.03 eV, as in HSE06. The band gap in HSE06 is 2.99 eV, and without phonons nothing is absorbed between the two.", "The transition across r²SCAN+U+rVV10's least direct gap is weak: its Kane energy 2|p|²/m is 0.02 eV, as a mean over polarisations (0.00 across c and 0.05 along c). No transition at that point up to 3.0 eV higher has a mean Kane energy of 1 eV.", "The polarisations' onsets lie close together: their spread, from where one reaches 1 per μm to where all do, is 0.02 eV.", "Up to 10 eV, the mean ε₂, smoothed by 0.1 eV, has peaks of 4.1 at 3.4 eV, 1.8 at 5.4 eV, 3.2 at 6.4 eV and 4.5 at 9.3 eV.", "Sunlight (AM1.5G) offers 1.9 mA/cm² above the band gap of 2.99 eV, of which a film 500 nm thick on a mirror, with no reflection at its front, absorbs 1.4. With only the radiative loss of a perfect absorber with that gap, a film's efficiency would be 3.5%.", "The order of its spins splits polarisations that the given structure makes alike, so the spread of the onsets is unsure, and the birefringence may owe something to that order.", "The remaining notes are on the crystal's structure and ground state.", "Another structure of this formula, one from the Materials Project in space group P2_1/c, lies 9 meV per atom below the crystal."]}, "run_times": {"this_property": ["HSE06 single point with band energies (12 atoms, 24 k-points, bands at 7 k-points, spin-polarised): 89 s on 16 vCPUs (Intel Xeon).", "r²SCAN+U+rVV10 single point with independent-particle optics (12 atoms, 128 k-points, 64-point k-mesh for the optics, 120 bands, k·p interpolation between the k-points, spin-polarised): 3.6 min on 16 vCPUs (Intel Xeon).", "r²SCAN+U+rVV10 single point with independent-particle optics (12 atoms, 128 k-points, 1 k-point for the optics, 33 empty bands, spin-polarised): 99 s on 16 vCPUs (Intel Xeon).", "Together these used 1.8 vCPU-hours."]}}